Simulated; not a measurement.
{"series": "A free film of monoclinic (P2₁/c) HfO2 with (-111) faces, 8 layers of cations thick, at its crystal's own lattice, with both faces ended alike", "what_changes": "the ending", "about": "These values are gathered from the members' own records, and the series may have further members that aren't given here. A pair of members is compared in the methods that have both. The methods disagree on it if two put it in opposite orders, each by more than any stated margin, and it's otherwise too close to tell if one is within that margin. Signs are counted likewise. A percentage is null where the mean size is within the margin. Agreement between methods doesn't show that they're right.", "quantities": [{"quantity": "the film's gap, in eV", "methods_and_checks": [{"for": ["bare"], "about": "Single points, in VASP unless another code is named, on r²SCAN+rVV10 structures that the learned potential PET-MAD searched, at 0 K with static nuclei. One-shot HSE06 is HSE06's energy and levels on r²SCAN+rVV10's orbitals, without self-consistency. The crystals' ionisation energies in HSE06, one-shot or self-consistent, against 9 from photoemission on oxides and GaN: 7% off on average (our mark is 10%), and 3 are too large in size; the changes between them are 71% off (mark 50%), and 24 of 27 go the right way. This missed our marks. A search with twice the effort, from another seed, found a lower form, by over 0.02 J/m², in 0 of 40 bare films that keep their phase. The largest gain was 0.00 J/m², or 0% of their mean surface energy. The records give the forms so found, but a film with no such start may have missed as much. One-shot gaps are wider than self-consistent ones by 10% in TiO2, 32% in CeO2, and within 5% of them in our other compounds that had both."}, {"for": ["4 × (H2O taken up) on each face"], "about": "Single points, in VASP unless another code is named, on r²SCAN+rVV10 structures that the learned potential PET-MAD searched, at 0 K with static nuclei. One-shot HSE06 is HSE06's energy and levels on r²SCAN+rVV10's orbitals, without self-consistency. The crystals' ionisation energies in HSE06, one-shot or self-consistent, against 9 from photoemission on oxides and GaN: 7% off on average (our mark is 10%), and 3 are too large in size; the changes between them are 71% off (mark 50%), and 24 of 27 go the right way. This missed our marks. A search with twice the effort, from another seed, found a lower form, by over 0.02 J/m², in 3 of 34 films with an ending or moved ions that keep their phase. The largest gain was 0.09 J/m², or 8% of their mean surface energy. The records give the forms so found, but a film with no such start may have missed as much. With hydrogen on the faces, the levels depend on which of several nearly tied arrangements is lowest. In 33 of our first 94 watered films with several forms, those within 0.1 eV of each other differed by over 0.5 eV in the vacuum's step, and by up to 1.9 eV, or 30% of an ionisation energy. One-shot gaps are wider than self-consistent ones by 10% in TiO2, 32% in CeO2, and within 5% of them in our other compounds that had both."}, {"for": ["4 × (O replaced by 2 F) on each face"], "about": "Single points, in VASP unless another code is named, on r²SCAN+rVV10 structures that the learned potential PET-MAD searched, at 0 K with static nuclei. One-shot HSE06 is HSE06's energy and levels on r²SCAN+rVV10's orbitals, without self-consistency. The crystals' ionisation energies in HSE06, one-shot or self-consistent, against 9 from photoemission on oxides and GaN: 7% off on average (our mark is 10%), and 3 are too large in size; the changes between them are 71% off (mark 50%), and 24 of 27 go the right way. This missed our marks. A search with twice the effort, from another seed, found a lower form, by over 0.02 J/m², in 3 of 34 films with an ending or moved ions that keep their phase. The largest gain was 0.09 J/m², or 8% of their mean surface energy. The records give the forms so found, but a film with no such start may have missed as much. One-shot gaps are wider than self-consistent ones by 10% in TiO2, 32% in CeO2, and within 5% of them in our other compounds that had both."}], "members": [{"member": "bare", "r²SCAN+rVV10": 4.15, "one-shot HSE06": 5.36}, {"member": "4 × (H2O taken up) on each face", "note": "Some of its molecules are on no cation, and its levels depend on how those are turned, so they aren't compared."}, {"member": "4 × (O replaced by 2 F) on each face", "note": "It lies on another cut of the crystal than the one that breaks the fewest bonds, on which it ended higher or left its phase. Its cut leaves part of a rumpled layer on each face, so each of its layers here joins parts of two. Like films may lie on either cut, and a difference between them can be mainly due to that. The bare film that its change counts from lies on another cut of the crystal, so that change includes rearranging the film from one cut to the other. Its cut leaves two unlike faces.", "r²SCAN+rVV10": 4.61, "one-shot HSE06": 5.81}], "agreement": {"margin": 0.05, "one-shot HSE06 against r²SCAN+rVV10": {"on_each_member's_sign": {"agree": 2, "disagree": 0}, "on_each_pair's_order": {"agree": 1, "disagree": 0}, "mean_difference": 1.2, "mean_absolute_difference_as_percent_of_the_mean_size": 27.5, "mean_absolute_difference_in_changes_between_members_as_percent_of_their_mean_size": 2.2}}}, {"quantity": "the crystal's ionisation energy through the film's faces, as their mean, in eV", "methods_and_checks": [{"for": ["bare"], "about": "Single points, in VASP unless another code is named, on r²SCAN+rVV10 structures that the learned potential PET-MAD searched, at 0 K with static nuclei. One-shot HSE06 is HSE06's energy and levels on r²SCAN+rVV10's orbitals, without self-consistency. The crystals' ionisation energies in HSE06, one-shot or self-consistent, against 9 from photoemission on oxides and GaN: 7% off on average (our mark is 10%), and 3 are too large in size; the changes between them are 71% off (mark 50%), and 24 of 27 go the right way. This missed our marks. A search with twice the effort, from another seed, found a lower form, by over 0.02 J/m², in 0 of 40 bare films that keep their phase. The largest gain was 0.00 J/m², or 0% of their mean surface energy. The records give the forms so found, but a film with no such start may have missed as much. One-shot gaps are wider than self-consistent ones by 10% in TiO2, 32% in CeO2, and within 5% of them in our other compounds that had both."}, {"for": ["4 × (H2O taken up) on each face"], "about": "Single points, in VASP unless another code is named, on r²SCAN+rVV10 structures that the learned potential PET-MAD searched, at 0 K with static nuclei. One-shot HSE06 is HSE06's energy and levels on r²SCAN+rVV10's orbitals, without self-consistency. The crystals' ionisation energies in HSE06, one-shot or self-consistent, against 9 from photoemission on oxides and GaN: 7% off on average (our mark is 10%), and 3 are too large in size; the changes between them are 71% off (mark 50%), and 24 of 27 go the right way. This missed our marks. A search with twice the effort, from another seed, found a lower form, by over 0.02 J/m², in 3 of 34 films with an ending or moved ions that keep their phase. The largest gain was 0.09 J/m², or 8% of their mean surface energy. The records give the forms so found, but a film with no such start may have missed as much. With hydrogen on the faces, the levels depend on which of several nearly tied arrangements is lowest. In 33 of our first 94 watered films with several forms, those within 0.1 eV of each other differed by over 0.5 eV in the vacuum's step, and by up to 1.9 eV, or 30% of an ionisation energy. One-shot gaps are wider than self-consistent ones by 10% in TiO2, 32% in CeO2, and within 5% of them in our other compounds that had both."}, {"for": ["4 × (O replaced by 2 F) on each face"], "about": "Single points, in VASP unless another code is named, on r²SCAN+rVV10 structures that the learned potential PET-MAD searched, at 0 K with static nuclei. One-shot HSE06 is HSE06's energy and levels on r²SCAN+rVV10's orbitals, without self-consistency. The crystals' ionisation energies in HSE06, one-shot or self-consistent, against 9 from photoemission on oxides and GaN: 7% off on average (our mark is 10%), and 3 are too large in size; the changes between them are 71% off (mark 50%), and 24 of 27 go the right way. This missed our marks. A search with twice the effort, from another seed, found a lower form, by over 0.02 J/m², in 3 of 34 films with an ending or moved ions that keep their phase. The largest gain was 0.09 J/m², or 8% of their mean surface energy. The records give the forms so found, but a film with no such start may have missed as much. One-shot gaps are wider than self-consistent ones by 10% in TiO2, 32% in CeO2, and within 5% of them in our other compounds that had both."}], "members": [{"member": "bare", "r²SCAN+rVV10": 7.29, "one-shot HSE06": 8.03}, {"member": "4 × (H2O taken up) on each face", "note": "Some of its molecules are on no cation, and its levels depend on how those are turned, so they aren't compared."}, {"member": "4 × (O replaced by 2 F) on each face", "note": "It lies on another cut of the crystal than the one that breaks the fewest bonds, on which it ended higher or left its phase. Its cut leaves part of a rumpled layer on each face, so each of its layers here joins parts of two. Like films may lie on either cut, and a difference between them can be mainly due to that. The bare film that its change counts from lies on another cut of the crystal, so that change includes rearranging the film from one cut to the other. Its cut leaves two unlike faces.", "r²SCAN+rVV10": 10.02, "one-shot HSE06": 10.75}], "agreement": {"margin": 0.05, "one-shot HSE06 against r²SCAN+rVV10": {"on_each_member's_sign": {"agree": 2, "disagree": 0}, "on_each_pair's_order": {"agree": 1, "disagree": 0}, "mean_difference": 0.735, "mean_absolute_difference_as_percent_of_the_mean_size": 8.5, "mean_absolute_difference_in_changes_between_members_as_percent_of_their_mean_size": 0.4}}}, {"quantity": "the mean surface stress, in N/m", "methods_and_checks": [{"for": ["bare"], "about": "Single points, in VASP unless another code is named, on r²SCAN+rVV10 structures that the learned potential PET-MAD searched, at 0 K with static nuclei. One-shot HSE06 is HSE06's energy and levels on r²SCAN+rVV10's orbitals, without self-consistency. It hasn't been checked against measurements. A search with twice the effort, from another seed, found a lower form, by over 0.02 J/m², in 0 of 40 bare films that keep their phase. The largest gain was 0.00 J/m², or 0% of their mean surface energy. The records give the forms so found, but a film with no such start may have missed as much."}, {"for": ["4 × (H2O taken up) on each face", "4 × (O replaced by 2 F) on each face"], "about": "Single points, in VASP unless another code is named, on r²SCAN+rVV10 structures that the learned potential PET-MAD searched, at 0 K with static nuclei. One-shot HSE06 is HSE06's energy and levels on r²SCAN+rVV10's orbitals, without self-consistency. It hasn't been checked against measurements. A search with twice the effort, from another seed, found a lower form, by over 0.02 J/m², in 3 of 34 films with an ending or moved ions that keep their phase. The largest gain was 0.09 J/m², or 8% of their mean surface energy. The records give the forms so found, but a film with no such start may have missed as much."}], "members": [{"member": "bare", "r²SCAN+rVV10": 3.16}, {"member": "4 × (H2O taken up) on each face", "note": "Some of its molecules are on no cation, and its levels depend on how those are turned, so they aren't compared.", "r²SCAN+rVV10": 1.46}, {"member": "4 × (O replaced by 2 F) on each face", "note": "It lies on another cut of the crystal than the one that breaks the fewest bonds, on which it ended higher or left its phase. Its cut leaves part of a rumpled layer on each face, so each of its layers here joins parts of two. Like films may lie on either cut, and a difference between them can be mainly due to that. The bare film that its change counts from lies on another cut of the crystal, so that change includes rearranging the film from one cut to the other. Its cut leaves two unlike faces.", "r²SCAN+rVV10": 0.08}]}]}